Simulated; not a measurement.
{"material": "P6₃/mmc Ti₂AlC(0001) on Pm-3m ThTe(110)", "family": "joints between two conductors", "design": {"substrate": "ThTe", "film": "Ti2AlC", "fit": 1}, "method": "One abrupt interface between two stoichiometric slabs in vacuum, at 0 K, with the film strained to the substrate. Indices are on the axes of each space group's standard setting. Each crystal was relaxed beforehand in r²SCAN+rVV10 in VASP. The learned potential PET-MAD ranked its faces and endings, and with D3 chose the arrangement, and but for magnetic metals and some other magnets set the film's thinning and inner displacements and each slab's far face, which DFT holds as they are. r²SCAN+rVV10 in our DFT code (PAW, 480 eV, dipole correction) relaxed up to 6 Å on each side of the interface, and the same atoms of each slab alone, for up to three pairs of endings. The values are those of the pair with the highest work of separation less the cost of its two cuts, which is the potential's less what the bare slabs gain in DFT.", "check_against_measurements": {"summary": "The works were compared with published values for 30 pairs. The 6 pairs of solid elements, whose values rest on estimated surface energies, were 0.27 J/m² off (root mean square), but the 24 of a metal on a carbide, nitride or boride, mostly measured as liquid drops and then raised by 28% (the median by which the solid metals' calculated surface energies exceed their liquids' measured surface tensions), were 1.3 J/m² too high on average, and their differences hardly beat predicting none (1.15 against 1.26 J/m²). The work functions of 41 faces, nearly all of elements, were 0.31 eV off, and 0.11 eV too low on average. Works between other compounds, and the distance, are unchecked. About a fifth of the library was added after this comparison: most of its magnets, ordered alloys and semimetals, every crystal of over 24 atoms, and those with Pr, Nd or a noble gas.", "properties": {"work of separation": {"bar": "missed, with an error in a change of 1.18 J/m², against a bar of 0.45 and 1.44 for predicting no change", "least_change_taken_as_resolved": "1.45 J/m²"}, "contact potential": {"bar": "missed, with an error in a change of 0.41 eV, against a bar of 0.30 and 0.82 for predicting no change", "least_change_taken_as_resolved": "0.45 eV"}}}, "warnings": ["Nothing tests how far the two crystals would react in time, or whether this interface could be grown. Other faces, endings or oxygen contents can give very different values."], "substrate": {"formula": "ThTe", "space_group": "Pm-3m", "lattice_lengths_A": [3.852, 3.852, 3.852], "face": "(110)", "cells_in_the_ending": 1, "outer_planes_before_relaxing": "ThTe, ThTe at 2.7 Å", "on_the_relaxed_bare_face": "each element's outermost atom lies at a depth of 0.0 Å for Te and 0.3 Å for Th", "bare_work_function_eV": 2.65}, "film": {"formula": "Ti2AlC", "space_group": "P6_3/mmc", "lattice_lengths_A": [3.052, 3.052, 13.682], "face": "(0001)", "cells_in_the_ending": 1, "outer_planes_before_relaxing": "Ti, C at 1.1 Å, Ti at 2.3 Å", "on_the_relaxed_bare_face": "each element's outermost atom lies at a depth of 0.0 Å for Ti, 1.1 Å for C and 4.5 Å for Al", "note": "The lattice lengths are the unstrained crystal's, and the bare levels the strained film's.", "bare_work_function_eV": 4.78}, "fit": "10 cells of Ti₂AlC(0001) on 4 of ThTe(110), with [1-100] along [1-10], in 83.9 Å² and 120 atoms; the film is strained by +3.0% and +1.0% in the plane and −0.9% along its normal", "values": {"work_of_separation_J_per_m2": 2.79, "shortest_distance_across_A": 2.88, "contact_potential_eV": 2.13}, "standard_errors": {}, "definitions": {"work_of_separation_J_per_m2": "The energy to part the interface into two relaxed slabs, with the film still strained.", "shortest_distance_across_A": "The shortest distance between an atom of the substrate and one of the film.", "contact_potential_eV": "The film's work function less the substrate's, on the bare faces that join."}, "search": ["the learned potential PET-MAD, with D3's dispersion, relaxed 32 placings of 2 pairs of endings, and has a work of separation of 2.92 J/m² for this one", "ThTe ends, before relaxing and in one cell of its face, in ThTe, ThTe at 2.7 Å", "Ti₂AlC ends, before relaxing and in one cell of its face, in Ti, C at 1.1 Å, Ti at 2.3 Å"], "other_endings": ["in the same DFT with Ti₂AlC ending in Al, Ti at 2.3 Å, which ranks 1.09 J/m² behind: contact potential +1.69 eV and work of separation 1.70 J/m², with a bare work function of 4.34 eV for Ti₂AlC and Al–Th nearest across (its joined cell's furthest atom, of Al, moved 0.40 Å)"], "bonding": "shortest distance across 2.88 Å (Ti–Te, the film's atom first); contacts within 1.17 times their covalent radii and 0.7 Å of both atoms' shortest: Ti–Te 11.9 per nm² at 2.88–3.21 Å, Ti–Th 14.3 per nm² at 3.11–3.59 Å", "structure": {"cell_A": [[0.0, 5.448, 0.0], [-15.408, 0.0, 0.0], [0.0, 0.0, 38.4]], "symbols": "Th Te Th Te Th Te Th Te Th Te Th Te Th Te Th Te Th Te Th Te Th Te Th Te Th Te Th Te Th Te Th Te Th Te Th Te Th Te Th Te Al Ti C Ti Al Ti C Ti Al Ti C Ti Al Ti C Ti Al Ti C Ti Al Ti C Ti Al Ti C Ti Al Ti C Ti Al Ti C Ti Al Ti C Ti Al Ti C Ti Al Ti C Ti Al Ti C Ti Al Ti C Ti Al Ti C Ti Al Ti C Ti Al Ti C Ti Al Ti C Ti Al Ti C Ti Al Ti C Ti", "substrate_atoms": 40, "positions_from_the_learned_potential_A": [[-11.57, 0.01, 7.14], [-9.64, 2.73, 6.8], [-11.56, 2.73, 9.62], [-9.64, 0.0, 9.68], [-11.56, 0.0, 12.36], [-9.63, 2.72, 12.36], [-11.54, 2.69, 15.05], [-9.62, 0.0, 15.0], [-11.54, 5.37, 17.61], [-9.64, 2.74, 17.95], [-7.72, 0.01, 7.14], [-5.79, 2.73, 6.8], [-7.71, 2.73, 9.62], [-5.78, 0.0, 9.68], [-7.7, 0.0, 12.36], [-5.78, 2.72, 12.36], [-7.69, 2.76, 15.04], [-5.77, 0.04, 15.01], [-7.7, 0.14, 17.6], [-5.76, 2.92, 17.99], [-3.87, 0.01, 7.14], [-1.94, 2.73, 6.8], [-3.86, 2.73, 9.62], [-1.93, 0.0, 9.68], [-3.85, 0.0, 12.36], [-1.93, 2.72, 12.36], [-3.86, 2.76, 15.03], [-1.92, 5.45, 15.01], [-3.84, 0.15, 17.6], [-1.88, 2.74, 17.95], [-0.01, 0.01, 7.14], [-13.49, 2.73, 6.8], [-0.01, 2.73, 9.62], [-13.49, 0.0, 9.68], [0.0, 0.0, 12.36], [-13.48, 2.72, 12.36], [-0.01, 2.69, 15.05], [-13.47, 5.42, 15.02], [-15.39, 5.36, 17.61], [-13.46, 2.58, 18.03], [-2.68, 5.07, 31.6], [-4.22, 4.16, 29.39], [-2.68, 3.25, 28.24], [-2.68, 5.06, 27.11], [-4.22, 4.15, 24.88], [-2.68, 5.06, 22.66], [-2.69, 3.24, 21.51], [-4.26, 4.13, 20.42], [-5.76, 5.07, 31.6], [-7.3, 4.16, 29.39], [-5.76, 3.25, 28.24], [-5.76, 5.06, 27.11], [-7.31, 4.15, 24.88], [-5.77, 5.05, 22.66], [-5.76, 3.21, 21.54], [-7.27, 4.13, 20.42], [-4.22, 2.35, 31.6], [-5.76, 1.43, 29.39], [-4.22, 0.52, 28.24], [-4.22, 2.34, 27.11], [-5.76, 1.42, 24.88], [-4.22, 2.31, 22.65], [-4.22, 0.5, 21.52], [-5.76, 1.38, 20.4], [-8.84, 5.07, 31.6], [-10.39, 4.16, 29.39], [-8.85, 3.25, 28.24], [-8.85, 5.06, 27.11], [-10.39, 4.15, 24.88], [-8.85, 5.06, 22.66], [-8.84, 3.23, 21.51], [-10.34, 4.19, 20.39], [-7.3, 2.35, 31.6], [-8.85, 1.43, 29.39], [-7.3, 0.52, 28.24], [-7.3, 2.34, 27.11], [-8.85, 1.42, 24.88], [-7.31, 2.3, 22.65], [-7.31, 0.5, 21.51], [-8.87, 1.39, 20.4], [-11.92, 5.07, 31.6], [-13.47, 4.16, 29.39], [-11.93, 3.25, 28.24], [-11.93, 5.06, 27.11], [-13.47, 4.15, 24.88], [-11.93, 5.08, 22.64], [-11.92, 3.28, 21.49], [-13.47, 4.2, 20.37], [-10.38, 2.35, 31.6], [-11.93, 1.43, 29.39], [-10.39, 0.52, 28.24], [-10.39, 2.34, 27.11], [-11.93, 1.42, 24.88], [-10.39, 2.35, 22.64], [-10.4, 0.53, 21.52], [-11.95, 1.46, 20.4], [-15.0, 5.07, 31.6], [-1.14, 4.16, 29.39], [-15.01, 3.25, 28.24], [-15.01, 5.06, 27.11], [-1.14, 4.15, 24.88], [-15.01, 5.08, 22.64], [-15.02, 3.28, 21.49], [-1.19, 4.19, 20.4], [-13.46, 2.35, 31.6], [-15.01, 1.43, 29.39], [-13.47, 0.52, 28.24], [-13.47, 2.34, 27.11], [-15.01, 1.42, 24.88], [-13.47, 2.37, 22.64], [-13.47, 0.55, 21.51], [-14.99, 1.46, 20.4], [-1.14, 2.35, 31.6], [-2.68, 1.43, 29.39], [-1.14, 0.52, 28.24], [-1.14, 2.34, 27.11], [-2.68, 1.42, 24.88], [-1.14, 2.35, 22.65], [-1.13, 0.53, 21.52], [-2.66, 1.4, 20.41]], "relaxed_positions_A": [[-11.57, 0.01, 7.14], [-9.64, 2.73, 6.8], [-11.56, 2.73, 9.62], [-9.64, 0.0, 9.68], [-11.56, 0.0, 12.36], [-9.63, 2.72, 12.36], [-11.55, 2.71, 15.11], [-9.62, 0.0, 14.99], [-11.55, 5.43, 17.66], [-9.65, 2.73, 17.93], [-7.72, 0.01, 7.14], [-5.79, 2.73, 6.8], [-7.71, 2.73, 9.62], [-5.78, 0.0, 9.68], [-7.7, 0.0, 12.36], [-5.78, 2.72, 12.36], [-7.7, 2.74, 15.11], [-5.78, 0.02, 14.99], [-7.69, 0.06, 17.69], [-5.78, 2.84, 17.94], [-3.87, 0.01, 7.14], [-1.94, 2.73, 6.8], [-3.86, 2.73, 9.62], [-1.93, 0.0, 9.68], [-3.85, 0.0, 12.36], [-1.93, 2.72, 12.36], [-3.85, 2.74, 15.11], [-1.93, 5.45, 14.99], [-3.86, 0.06, 17.69], [-1.91, 2.73, 17.93], [-0.01, 0.01, 7.14], [-13.49, 2.73, 6.8], [-0.01, 2.73, 9.62], [-13.49, 0.0, 9.68], [0.0, 0.0, 12.36], [-13.48, 2.72, 12.36], [-0.0, 2.71, 15.11], [-13.48, 5.43, 15.0], [-15.41, 5.43, 17.66], [-13.48, 2.62, 18.01], [-2.68, 5.05, 31.65], [-4.23, 4.14, 29.44], [-2.68, 3.23, 28.29], [-2.68, 5.04, 27.16], [-4.23, 4.13, 24.93], [-2.68, 5.04, 22.69], [-2.69, 3.23, 21.52], [-4.25, 4.13, 20.45], [-5.76, 5.05, 31.65], [-7.31, 4.14, 29.44], [-5.77, 3.23, 28.29], [-5.77, 5.04, 27.16], [-7.31, 4.13, 24.93], [-5.77, 5.03, 22.7], [-5.77, 3.21, 21.54], [-7.28, 4.13, 20.45], [-4.22, 2.33, 31.65], [-5.77, 1.41, 29.44], [-4.22, 0.5, 28.29], [-4.23, 2.32, 27.16], [-5.77, 1.4, 24.93], [-4.22, 2.3, 22.68], [-4.22, 0.49, 21.57], [-5.77, 1.36, 20.43], [-8.84, 5.05, 31.65], [-10.39, 4.14, 29.44], [-8.85, 3.23, 28.29], [-8.85, 5.04, 27.16], [-10.39, 4.13, 24.93], [-8.85, 5.04, 22.69], [-8.84, 3.23, 21.52], [-10.35, 4.2, 20.42], [-7.3, 2.33, 31.65], [-8.85, 1.41, 29.44], [-7.31, 0.5, 28.29], [-7.31, 2.32, 27.16], [-8.85, 1.4, 24.93], [-7.31, 2.31, 22.68], [-7.31, 0.49, 21.57], [-8.87, 1.37, 20.43], [-11.92, 5.05, 31.65], [-13.47, 4.14, 29.44], [-11.93, 3.23, 28.29], [-11.93, 5.04, 27.16], [-13.47, 4.13, 24.93], [-11.93, 5.06, 22.68], [-11.93, 3.27, 21.5], [-13.47, 4.22, 20.4], [-10.38, 2.33, 31.65], [-11.93, 1.41, 29.44], [-10.39, 0.5, 28.29], [-10.39, 2.32, 27.16], [-11.93, 1.4, 24.93], [-10.4, 2.34, 22.66], [-10.4, 0.52, 21.56], [-11.95, 1.43, 20.43], [-15.01, 5.05, 31.65], [-1.14, 4.14, 29.44], [-15.01, 3.23, 28.29], [-15.01, 5.04, 27.16], [-1.14, 4.13, 24.93], [-15.01, 5.06, 22.68], [-15.01, 3.27, 21.5], [-1.18, 4.2, 20.42], [-13.46, 2.33, 31.65], [-15.01, 1.41, 29.44], [-13.47, 0.5, 28.29], [-13.47, 2.32, 27.16], [-15.01, 1.4, 24.93], [-13.47, 2.36, 22.66], [-13.47, 0.54, 21.56], [-14.99, 1.43, 20.43], [-1.14, 2.33, 31.65], [-2.68, 1.41, 29.44], [-1.14, 0.5, 28.29], [-1.14, 2.32, 27.16], [-2.68, 1.4, 24.93], [-1.14, 2.34, 22.66], [-1.14, 0.52, 21.56], [-2.67, 1.37, 20.43]], "largest_force_eV_per_A": 0.023}, "run_times": ["structure search with the learned potential PET-MAD and D3 (120 atoms): 95 s on 16 vCPUs (Intel Xeon).", "r²SCAN+rVV10 relaxation of a slab in our DFT code, 5 runs (40 to 120 atoms): 30 to 1,372 s each on 16 vCPUs (AMD EPYC, Intel Xeon).", "r²SCAN+rVV10 single point of a slab in our DFT code, 5 runs (40 to 120 atoms): 16 to 345 s each on 16 vCPUs (AMD EPYC, Intel Xeon)."]}